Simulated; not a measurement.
{"formula": "Zn2Mn(AsO4)2", "space_group": "P-1", "property": "orbital make-up of the electronic states", "method": {"name": "r²SCAN+U (U = 1.7 eV on Mn), with Löwdin's projections of the states", "program": "our DFT code", "known_error": "In our tests on eleven compounds of Cr to Ni, VASP's U, which acts on other orbitals than our DFT code's, gave the d states 1 to 9 points more of the valence edge, in one made the lowest empty state another band's, and moved the d states' centre up by up to 0.4 eV and the anion's p down by up to 0.6 in the five where those were compared, while another choice of orbitals often changes a share by 10 to 60% of itself."}, "notes": ["Our DFT code projects the states on free atoms' orbitals, made orthogonal by Löwdin's method, and our own script averages over energy, so counts and shares are approximate.", "A shell's centre is the mean energy of the middle 80% of its filled states, over all its element's atoms, and its marks are the means around their 10% and 90% points. Its count includes its share of the bonds, so a formally empty shell has one too.", "What a shell has below the lowest energy that is counted, as in the 2s bands of N, O and F, is left out, so its count can be short.", "In our tests against measurement (in arXiv:1505.05245 and arXiv:2007.11150), r²SCAN put the d states of Zn and Cd 1.6 to 3.2 eV too high.", "Energies are from the valence-band top, and states are counted down to −12 eV, or −17 for Zn 3d and As 4s. A shell may have gaps between its marks, so its centre is a mean and needn't be a level. Weight in a distant band can pull a mark far out, and the centre too.", "The U lowers the filled states of the shell that it acts on and raises the empty ones, so these figures depend on its size.", "The shares of the highest filled and the lowest empty state are means over any states that are degenerate with them. Those within 0.3 eV can differ, since a flatter band nearby can outweigh that state.", "The remaining notes are on the crystal's structure and ground state.", "In our tests on oxides of divalent Mn or Ni, the gap in r²SCAN with a U was mostly too narrow, by up to 1.8 eV.", "r²SCAN+U can choose the wrong magnetic order, or give one to a crystal that really has none."], "caution": "Some of these results are doubtful; see the notes after them.", "structure": {"cell": {"a": 5.291, "b": 5.272, "c": 6.626, "alpha": 73.4, "beta": 87.52, "gamma": 66.02}, "sites": [["Zn", "2i", 0.2846, 0.233, 0.3101], ["Mn", "1a", 0, 0, 0], ["As", "2i", 0.3515, 0.3843, 0.7772], ["O", "2i", 0.1079, 0.723, 0.6786], ["O", "2i", 0.2451, 0.217, 0.0009], ["O", "2i", 0.3378, 0.607, 0.1781], ["O", "2i", 0.3999, 0.1733, 0.6149]], "relaxed_in": "r²SCAN+U (U = 1.7 eV on Mn)", "starting_structure": "a calculated one from the Open Quantum Materials Database"}, "values": {"filled_shells": {"Zn 3d": {"electrons_per_atom": 9.9, "centre_eV": -5.08, "lower_mark_eV": -6.4, "upper_mark_eV": -3.0}, "Mn 3d": {"electrons_per_atom": 5.1, "centre_eV": -2.77, "lower_mark_eV": -5.0, "upper_mark_eV": -0.7}, "As 4s": {"electrons_per_atom": 0.5, "centre_eV": -9.86, "lower_mark_eV": -10.2, "upper_mark_eV": -7.4}, "As 4p": {"electrons_per_atom": 1.2, "centre_eV": -6.03, "lower_mark_eV": -7.2, "upper_mark_eV": -3.4}, "O 2p": {"electrons_per_atom": 5.1, "centre_eV": -3.83, "lower_mark_eV": -7.3, "upper_mark_eV": -1.6}}, "shares_within_0.3_eV_of_the_valence_band_top_percent": {"Mn 3d": 51, "O 2p": 41, "As 4p": 1, "Zn 3d": 1, "the rest": 5}, "shares_within_0.3_eV_of_the_conduction_band_bottom_percent": {"As 4s": 16, "O 2p": 12, "Mn 3d": 1, "the rest": 71}, "shares_of_the_highest_filled_state_percent": {"Mn 3d": 48, "O 2p": 44, "Zn 3d": 1, "As 4p": 1, "the rest": 5}, "shares_of_the_lowest_empty_state_percent": {"As 4s": 15, "O 2p": 9, "Mn 3d": 1, "the rest": 74}}, "ground_state": {"method": "r²SCAN+U", "program": "our DFT code", "energy_above_hull_meV_per_atom": 9, "magnetic_order": "antiferromagnetic"}, "notes_on_the_results": {"notes": ["The rest of the states lies in shells that aren't named, such as most elements' outer s, or in no orbital, as between the atoms. At the conduction-band bottom it is so large that the named shells are a poor description. Most metals' empty p shells aren't projected on, so their neighbours' counts and shares take in part of that weight."]}, "run_times": {"this_property": ["Our DFT code, r²SCAN+U single point with density of states (26 atoms, 60 k-points, 630-point k-mesh for the density of states, spin-polarised): 2.8 min on 16 vCPUs (AMD EPYC)."]}}